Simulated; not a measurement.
{"formula": "ZnAl2Te4", "space_group": "I-4", "property": "orbital make-up of the electronic states", "method": {"name": "r²SCAN+rVV10, with Löwdin's projections of the states", "program": "our DFT code", "known_error": "In our tests on 61 crystals, our DFT code and VASP agreed within 0.05 eV on a centre and 1 point on a share nine times in ten, but another choice of orbitals often changes a share by 10 to 60% of itself, and typically moves a centre by 0.1 eV, or by 0.3 for an early metal's d and 0.7 for a metal's p."}, "notes": ["Our DFT code projects the states on free atoms' orbitals, made orthogonal by Löwdin's method, and our own script averages over energy, so counts and shares are approximate.", "A shell's centre is the mean energy of the middle 80% of its filled states, over all its element's atoms, and its marks are the means around their 10% and 90% points. Its count includes its share of the bonds, so a formally empty shell has one too.", "In our tests against measurement (in arXiv:1505.05245 and arXiv:2007.11150), r²SCAN put the d states of Zn and Cd 1.6 to 3.2 eV too high.", "Energies are from the valence-band top, and states are counted down to −17 eV. A shell may have gaps between its marks, so its centre is a mean and needn't be a level. Weight in a distant band can pull a mark far out, and the centre too.", "The shares of the highest filled and the lowest empty state are means over any states that are degenerate with them. Those within 0.3 eV can differ, since a flatter band nearby can outweigh that state.", "These states are calculated without spin–orbit coupling, which would split Te 5p.", "The remaining notes are on the crystal's structure and ground state.", "The gap in r²SCAN+rVV10 is typically 20 to 30% too narrow, by our tests.", "With spin–orbit coupling a gap in r²SCAN+rVV10 is usually too narrow, so it needn't be nearer the real one than the gap without."], "caution": "Some of these results are doubtful; see the notes after them.", "structure": {"cell": {"a": 5.999, "c": 11.831}, "sites": [["Zn", "2a", 0, 0, 0], ["Al", "2b", 0, 0, 0.5], ["Al", "2c", 0, 0.5, 0.25], ["Te", "8g", 0.2349, 0.2618, 0.6327]], "relaxed_in": "r²SCAN+rVV10", "starting_structure": "a calculated one from the Materials Project"}, "values": {"filled_shells": {"Zn 3d": {"electrons_per_atom": 10.0, "centre_eV": -6.76, "lower_mark_eV": -6.8, "upper_mark_eV": -6.7}, "Al 3p": {"electrons_per_atom": 1.8, "centre_eV": null, "lower_mark_eV": null, "upper_mark_eV": -1.4}, "Te 5s": {"electrons_per_atom": 1.7, "centre_eV": -10.84, "lower_mark_eV": -11.6, "upper_mark_eV": -6.7}, "Te 5p": {"electrons_per_atom": 4.5, "centre_eV": -2.24, "lower_mark_eV": -4.9, "upper_mark_eV": -0.5}}, "shares_within_0.3_eV_of_the_valence_band_top_percent": {"Te 5p": 91, "Al 3p": 3, "Te 5s": 2, "Zn 3d": 1, "the rest": 3}, "shares_within_0.3_eV_of_the_conduction_band_bottom_percent": {"Te 5p": 26, "Al 3p": 17, "Te 5s": 5, "the rest": 52}, "shares_of_the_highest_filled_state_percent": {"Te 5p": 93, "Al 3p": 1, "Te 5s": 1, "Zn 3d": 1, "the rest": 3}, "shares_of_the_lowest_empty_state_percent": {"Te 5p": 35, "the rest": 65}}, "ground_state": {"method": "r²SCAN+rVV10", "program": "our DFT code", "energy_above_hull_meV_per_atom": 0, "magnetic_order": "none"}, "notes_on_the_results": {"notes": ["Part of Al 3p lies far down, among the s bands, which pull its lower mark down to −11.0 eV, and can pull its centre too, which comes out at −4.70 eV, so neither is given as a value.", "The rest of the states lies in shells that aren't named, such as most elements' outer s, or in no orbital, as between the atoms. At the conduction-band bottom it is so large that the named shells are a poor description. Most metals' empty p shells aren't projected on, so their neighbours' counts and shares take in part of that weight."]}, "run_times": {"this_property": ["Our DFT code, r²SCAN+rVV10 single point with density of states (7 atoms, 5×5×5 k-mesh, 11×11×11 k-mesh for the density of states): 14 s on 16 vCPUs (AMD EPYC)."]}}